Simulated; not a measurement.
{"material": "amorphous Al₅₈Si₂₂Sr₂₀ oxide", "family": "amorphous high-κ oxides", "design": {"base": "Al", "second": "Si", "second_percent": 22, "third": "Sr", "third_percent": 20, "fourth": null, "fourth_percent": 0, "nitrogen": 0}, "nominal_atomic_percent": {"Al": 23.11, "O": 60.16, "Si": 8.76, "Sr": 7.97}, "method": "The learned potential PET-MAD-S 1.6 cooled 6 melts of about 102 atoms (starting temperature 3700 to 4500 K) at 81 to 99 K/ps, with its pressure corrected to DFT's, to 45% of their starting temperature, and then to 300 K in a few ps. r²SCAN+rVV10 then relaxed each glass's atoms and volume at 0 K. Springs kept the hot anions from pairing. So fast a quench leaves more disorder than a real glass has, and the composition may really crystallise or unmix. VASP then calculated the cells in r²SCAN+rVV10 at one k-point, without spin. A learned potential proposes how the ions follow a strain or a field, and directions in which it slides are pinned. That can leave one cell's modulus a fifth too high. The moduli are Voigt's averages, an upper bound. Neighbours are counted within 1.32 times the cation's usual distance to its three nearest anions, and their means are over the cations. The mean bond length averages each kind of bond's median. The formation energy is from the elements' crystals and molecules, with no correction. The electrons' responses are plain r²SCAN's. The spectrum is of independent electrons on a finer mesh, with the empty bands raised by HSE06's shift. Tauc's line is fitted where α is 30,000 to 200,000 per cm, and no gap is given where it ends well below the cells' lowest transitions. The index is at 633 nm, from ε∞ in a finite field, with that spectrum's dispersion.", "check_against_measurements": {"summary": "Against measurements on dense films and bulk glasses of oxides and oxynitrides, this method's mean error, and its root-mean-square error in a change, were: density 1% low and 5% (45 cases); Young's modulus 18% low and 21% (29 cases); index 1% high and 3% (34 cases); dielectric constant κ 3% low and 37% (76 cases); Tauc gap 13% low and 23% (31 cases, and 1 with no value). Over amorphous materials of all sorts, they were 1% high and 2% for 50 bond lengths, and 1% high and 13% for 53 coordination numbers. No formation energy or thermal conductivity was compared.", "properties": {"density": {"bar": "met", "least_change_taken_as_resolved": "12%"}, "Young's modulus": {"bar": "missed, with an error in a change of 21% (23% among films), against a bar of 11% and 64% for predicting no change", "least_change_taken_as_resolved": "26%"}, "refractive index": {"bar": "missed, with an error in a change of 4.1% among films, against a bar of 3.5% and 19% for predicting no change", "least_change_taken_as_resolved": "7%"}, "dielectric constant κ": {"bar": "missed, with an error in a change of 37% (45% among films), against a bar of 15% and 90% for predicting no change", "least_change_taken_as_resolved": "57%"}, "Tauc gap": {"bar": "missed, with an error in a change of 23%, against a bar of 9% and 39% for predicting no change", "least_change_taken_as_resolved": "26%"}, "mean bond length": {"bar": "missed, with an error in a change of 2.7% among films, against a bar of 2% and 22% for predicting no change", "least_change_taken_as_resolved": "4%"}, "mean coordination number": {"bar": "missed, with an error in a change of 13% (15% among films), against a bar of 10% and 69% for predicting no change", "least_change_taken_as_resolved": "17%"}}}, "density_g_per_cm3": {"mean": 3.116, "standard_error": 0.04, "cells": 6}, "youngs_modulus_gpa": {"mean": 84.004, "standard_error": 4.147, "cells": 6}, "refractive_index": {"mean": 1.603, "standard_error": 0.006, "cells": 4}, "static_dielectric_constant": {"mean": 7.828, "standard_error": 0.369, "cells": 4}, "tauc_gap_ev": {"mean": 5.764, "standard_error": 0.034, "cells": 4}, "mean_coordination": {"mean": 4.731, "standard_error": 0.047, "cells": 6}, "mean_bond_length_angstrom": {"mean": 2.001, "standard_error": 0.01, "cells": 6}, "formation_energy_ev_per_atom": {"mean": -3.201, "standard_error": 0.006, "cells": 6}, "neighbours": {"Al": {"O": {"number": 4.204, "median_distance_angstrom": 1.772}}, "O": {"Al": {"number": 1.614, "median_distance_angstrom": 1.772}, "Si": {"number": 0.584, "median_distance_angstrom": 1.627}, "Sr": {"number": 0.935, "median_distance_angstrom": 2.63}}, "Si": {"O": {"number": 4.0, "median_distance_angstrom": 1.627}}, "Sr": {"O": {"number": 7.061, "median_distance_angstrom": 2.63}}}, "spectrum": {"note": "Near and below the gap it includes the defect states that so fast a quench leaves.", "photon_energy_ev": [4.8, 5.3, 5.8, 6.3, 6.8, 7.3, 7.8, 8.3, 8.8], "epsilon_2": [0.0, 0.003, 0.022, 0.097, 0.207, 0.391, 0.59, 0.871, 1.188]}, "notes_on_the_results": {"remarks": ["HSE06's highest filled and lowest empty levels at Γ, which may be a defect's, lie 5.31, 5.33, 5.72, 5.22 eV apart in the cells. It puts the six levels on each side of the gap 1.10 eV further apart, on average, than r²SCAN does.", "Tauc's line is fitted to the cells' mean r²SCAN spectrum of independent electrons, raised by that much, where α is 30,000 to 200,000 cm⁻¹. α first reaches 10,000 cm⁻¹ at 6.15 eV and 100,000 cm⁻¹ at 7.60 eV.", "The cells' own indices are 1.588, 1.601, 1.617, 1.606, and those cells' mean density is 3.065 g/cm³."]}, "run_times": ["melt and quench on the learned potential PET-MAD-S 1.6, 6 runs (98 to 105 atoms): 3,847 to 4,562 s each on 4 vCPUs (Intel Xeon).", "r²SCAN+rVV10 relaxation in VASP, 6 runs (98 to 105 atoms): 353 to 1,071 s each on 16 vCPUs (AMD EPYC, Intel Xeon).", "r²SCAN response to a field in VASP, 4 runs (98 to 103 atoms): 1,012 to 1,954 s each on 16 vCPUs (AMD EPYC, Intel Xeon).", "r²SCAN+rVV10 force constants in VASP, 4 runs (98 to 103 atoms): 470 to 804 s each on 16 vCPUs (AMD EPYC, Intel Xeon).", "r²SCAN+rVV10 elastic constants in VASP, 6 runs (98 to 105 atoms): 676 to 1,190 s each on 16 vCPUs (AMD EPYC, Intel Xeon).", "HSE06 levels in VASP, 4 runs (98 to 103 atoms): 92 to 159 s each on 16 vCPUs (Intel Xeon).", "r²SCAN optical spectrum in VASP, 4 runs (98 to 103 atoms): 391 to 668 s each on 16 vCPUs (AMD EPYC, Intel Xeon)."]}